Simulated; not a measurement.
{"series": "recombinative desorption, as the reaction changes (crystal: Si; face: (001)-2×1 with rebonded SB steps; cover of the other sites: none; site: two neighbouring rebonded atoms at a step's foot; site's atoms: Ge and Ge)", "what_changes": "the reaction", "about": "These values are gathered from the members' own records, and the series may have further members that aren't given here. A pair of members is compared in the methods that have both. The methods disagree on it if two put it in opposite orders, each by more than any stated margin, and it's otherwise too close to tell if one is within that margin. Signs are counted likewise. A percentage is null where the mean size is within the margin. Agreement between methods doesn't show that they're right.", "quantities": [{"quantity": "the largest rise on the whole way from the reactants to the products, any desorption included, in eV", "methods_and_checks": ["Plane-wave PAW DFT on slabs in the DFT code, with no zero-point terms. A learned potential proposed the structures, r²SCAN+rVV10 converged them, and any other method is a single point on those. This sort of step missed our check against measurements. Against 6 measured barriers to the desorption of H₂ from Si, Ge and diamond, and of HCl and HBr from Ge, with zero-point terms added and the lowest of our mechanisms for each, r²SCAN+rVV10 was off by 0.33 eV on average (15% of their mean size), and too high in 4. On the same structures the error was 0.34 eV (15%) in HSE06-D3(BJ), 0.43 eV (19%) in rev-vdW-DF2, 0.49 eV (21%) in RPBE. Of 8 differences over 0.3 eV between those cases, r²SCAN+rVV10 had the right sign in 8, and was off by 0.63 eV (39%) on average. Most of the references rest on desorption peaks with an assumed prefactor, and are uncertain by about 15%. The largest misses, on diamond, are each for one mechanism. RPBE has no dispersion term, so can put a state that dispersion binds, as it does a large adsorbed molecule, far too high. The methods' agreement is therefore also counted without it."], "members": [{"member": "Br* + H* → HBr(g), at two neighbouring rebonded atoms at a step's foot (Ge–Br and Ge–H)", "note": "No saddle was found. Its own record lists a doubt.", "r²SCAN+rVV10": 2.31, "HSE06-D3(BJ)": 2.31, "rev-vdW-DF2": 1.97, "RPBE": 1.63}, {"member": "CH₃* + H* → CH₄(g), at two neighbouring rebonded atoms at a step's foot (Ge–CH₃ and Ge–H)", "note": "Its value was withheld."}, {"member": "Cl* + H* → HCl(g), at two neighbouring rebonded atoms at a step's foot (Ge–Cl and Ge–H)", "note": "No saddle was found. Its own record lists a doubt.", "r²SCAN+rVV10": 2.13, "HSE06-D3(BJ)": 2.08, "rev-vdW-DF2": 1.79, "RPBE": 1.47}, {"member": "H* + H* → H₂(g), at two neighbouring rebonded atoms at a step's foot (Ge–H and Ge–H)", "note": "Its own record lists a doubt.", "r²SCAN+rVV10": 1.54, "HSE06-D3(BJ)": 1.6, "rev-vdW-DF2": 1.3, "RPBE": 1.36}], "agreement": {"margin": 0.03, "all methods but RPBE": {"on_each_member's_sign": {"agree": 3, "disagree": 0}, "on_each_pair's_order": {"agree": 3, "disagree": 0}}, "all methods": {"on_each_member's_sign": {"agree": 3, "disagree": 0}, "on_each_pair's_order": {"agree": 3, "disagree": 0}}, "HSE06-D3(BJ) against r²SCAN+rVV10": {"on_each_member's_sign": {"agree": 3, "disagree": 0}, "on_each_pair's_order": {"agree": 3, "disagree": 0}, "mean_difference": 0.00333, "mean_absolute_difference_as_percent_of_the_mean_size": 1.8, "mean_absolute_difference_in_changes_between_members_as_percent_of_their_mean_size": 14.3}, "rev-vdW-DF2 against r²SCAN+rVV10": {"on_each_member's_sign": {"agree": 3, "disagree": 0}, "on_each_pair's_order": {"agree": 3, "disagree": 0}, "mean_difference": -0.307, "mean_absolute_difference_as_percent_of_the_mean_size": 15.4, "mean_absolute_difference_in_changes_between_members_as_percent_of_their_mean_size": 13.0}, "RPBE against r²SCAN+rVV10": {"on_each_member's_sign": {"agree": 3, "disagree": 0}, "on_each_pair's_order": {"agree": 3, "disagree": 0}, "mean_difference": -0.507, "mean_absolute_difference_as_percent_of_the_mean_size": 25.4, "mean_absolute_difference_in_changes_between_members_as_percent_of_their_mean_size": 64.9}}}, {"quantity": "the reaction energy, in eV", "methods_and_checks": ["Plane-wave PAW DFT on slabs in the DFT code, with no zero-point terms. A learned potential proposed the structures, r²SCAN+rVV10 converged them, and any other method is a single point on those. This sort of step missed our check against measurements. Against 6 measured barriers to the desorption of H₂ from Si, Ge and diamond, and of HCl and HBr from Ge, with zero-point terms added and the lowest of our mechanisms for each, r²SCAN+rVV10 was off by 0.33 eV on average (15% of their mean size), and too high in 4. On the same structures the error was 0.34 eV (15%) in HSE06-D3(BJ), 0.43 eV (19%) in rev-vdW-DF2, 0.49 eV (21%) in RPBE. Of 8 differences over 0.3 eV between those cases, r²SCAN+rVV10 had the right sign in 8, and was off by 0.63 eV (39%) on average. Most of the references rest on desorption peaks with an assumed prefactor, and are uncertain by about 15%. The largest misses, on diamond, are each for one mechanism. RPBE has no dispersion term, so can put a state that dispersion binds, as it does a large adsorbed molecule, far too high. The methods' agreement is therefore also counted without it."], "members": [{"member": "Br* + H* → HBr(g), at two neighbouring rebonded atoms at a step's foot (Ge–Br and Ge–H)", "note": "Its own record lists a doubt.", "r²SCAN+rVV10": 2.31, "HSE06-D3(BJ)": 2.31, "rev-vdW-DF2": 1.97, "RPBE": 1.63}, {"member": "CH₃* + H* → CH₄(g), at two neighbouring rebonded atoms at a step's foot (Ge–CH₃ and Ge–H)", "note": "Its own record lists a doubt.", "r²SCAN+rVV10": 1.13, "HSE06-D3(BJ)": 1.09, "rev-vdW-DF2": 0.8, "RPBE": 0.45}, {"member": "Cl* + H* → HCl(g), at two neighbouring rebonded atoms at a step's foot (Ge–Cl and Ge–H)", "note": "Its own record lists a doubt.", "r²SCAN+rVV10": 2.13, "HSE06-D3(BJ)": 2.08, "rev-vdW-DF2": 1.79, "RPBE": 1.47}, {"member": "H* + H* → H₂(g), at two neighbouring rebonded atoms at a step's foot (Ge–H and Ge–H)", "note": "Its own record lists a doubt.", "r²SCAN+rVV10": 1.46, "HSE06-D3(BJ)": 1.44, "rev-vdW-DF2": 1.08, "RPBE": 0.93}], "agreement": {"margin": 0.03, "all methods but RPBE": {"on_each_member's_sign": {"agree": 4, "disagree": 0}, "on_each_pair's_order": {"agree": 6, "disagree": 0}}, "all methods": {"on_each_member's_sign": {"agree": 4, "disagree": 0}, "on_each_pair's_order": {"agree": 6, "disagree": 0}}, "HSE06-D3(BJ) against r²SCAN+rVV10": {"on_each_member's_sign": {"agree": 4, "disagree": 0}, "on_each_pair's_order": {"agree": 6, "disagree": 0}, "mean_difference": -0.0275, "mean_absolute_difference_as_percent_of_the_mean_size": 1.6, "mean_absolute_difference_in_changes_between_members_as_percent_of_their_mean_size": 4.0}, "rev-vdW-DF2 against r²SCAN+rVV10": {"on_each_member's_sign": {"agree": 4, "disagree": 0}, "on_each_pair's_order": {"agree": 6, "disagree": 0}, "mean_difference": -0.347, "mean_absolute_difference_as_percent_of_the_mean_size": 19.8, "mean_absolute_difference_in_changes_between_members_as_percent_of_their_mean_size": 3.6}, "RPBE against r²SCAN+rVV10": {"on_each_member's_sign": {"agree": 4, "disagree": 0}, "on_each_pair's_order": {"agree": 6, "disagree": 0}, "mean_difference": -0.637, "mean_absolute_difference_as_percent_of_the_mean_size": 36.3, "mean_absolute_difference_in_changes_between_members_as_percent_of_their_mean_size": 11.2}}}]}